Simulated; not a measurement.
{"series": "added H (1/2 for each (1×1) cell), on bare fcc (100) faces of the class: metal", "what_changes": "the material, and with it the slab's cell and thickness", "about": "These values are gathered from the members' own records, and the series may have further members that aren't given here. A pair of members is compared in the methods that have both. The methods disagree on it if two put it in opposite orders, each by more than any stated margin, and it's otherwise too close to tell if one is within that margin. Signs are counted likewise. A percentage is null where the mean size is within the margin. Agreement between methods doesn't show that they're right.", "quantities": [{"quantity": "the mean energy of 1/2 H₂(g) → H(surface), in eV", "methods_and_checks": [{"for": ["bare Ag(100), at 6.0 per nm²", "bare Al(100), at 6.3 per nm²", "bare Au(100), at 5.9 per nm²", "bare Cu(100), at 7.9 per nm²", "bare Ir(100), at 6.8 per nm²", "bare Pd(100), at 6.6 per nm²", "bare Rh(100), at 7.0 per nm²"], "about": "r²SCAN+rVV10, on the lowest structures that a search on learned potentials and DFT's relaxations found. A mean or a change counts from the starting surface. RPBE and rev-vdW-DF2 are single points on the r²SCAN+rVV10 structures and lattice, and of those only rev-vdW-DF2 has dispersion. The cell keeps the untreated lattice, so a modified layer can be strained. Energies have no zero-point, thermal or spin–orbit terms, and none is a barrier. Against measurements, r²SCAN+rVV10 overbound atoms on metals by a mean 12% of their bonds (28% for halogens), where RPBE erred by 5%, and its shifts of levels were off by 38%. Both missed our marks."}, {"for": ["bare Ni(100), at 8.3 per nm²"], "about": "r²SCAN+rVV10, on the lowest structures that a search on learned potentials and DFT's relaxations found. A mean or a change counts from the starting surface. The cell keeps the untreated lattice, so a modified layer can be strained. Energies have no zero-point, thermal or spin–orbit terms, and none is a barrier. Against measurements, r²SCAN+rVV10 overbound atoms on metals by a mean 12% of their bonds (28% for halogens), where RPBE erred by 5%, and its shifts of levels were off by 38%. Both missed our marks."}], "members": [{"member": "bare Ag(100), at 6.0 per nm²", "note": "Back bonds broken in the cell: 8. Added atoms that lie beneath a neighbour: 0. Atoms other than H, N, O, S and halogens that lie over 1.2 Å from the starting places that they best match: 4 Ag (up to 1.5 Å). New bonds among the surface's own atoms: 8 Ag–Ag.", "r²SCAN+rVV10": 0.17, "RPBE": 0.37, "rev-vdW-DF2": 0.25}, {"member": "bare Al(100), at 6.3 per nm²", "note": "The added atoms lie on the surface, and break none of its back bonds.", "r²SCAN+rVV10": -0.04, "RPBE": 0.15, "rev-vdW-DF2": 0.03}, {"member": "bare Au(100), at 5.9 per nm²", "note": "The added atoms lie on the surface, and break none of its back bonds.", "r²SCAN+rVV10": -0.01, "RPBE": 0.22, "rev-vdW-DF2": 0.07}, {"member": "bare Cu(100), at 7.9 per nm²", "note": "Back bonds broken in the cell: 8. Added atoms that lie beneath a neighbour: 0. Atoms other than H, N, O, S and halogens that lie over 1.2 Å from the starting places that they best match: 4 Cu (up to 1.3 Å). New bonds among the surface's own atoms: 8 Cu–Cu.", "r²SCAN+rVV10": -0.26, "RPBE": -0.04, "rev-vdW-DF2": -0.14}, {"member": "bare Ir(100), at 6.8 per nm²", "note": "The added atoms lie on the surface, and break none of its back bonds.", "r²SCAN+rVV10": -0.82, "RPBE": -0.53, "rev-vdW-DF2": -0.67}, {"member": "bare Ni(100), at 8.3 per nm²", "note": "The added atoms lie on the surface, and break none of its back bonds. Its own record lists a doubt.", "r²SCAN+rVV10": -0.62, "RPBE": -0.37, "rev-vdW-DF2": -0.52}, {"member": "bare Pd(100), at 6.6 per nm²", "note": "The added atoms lie on the surface, and break none of its back bonds. Its own record lists a doubt.", "r²SCAN+rVV10": -0.6, "RPBE": -0.34, "rev-vdW-DF2": -0.49}, {"member": "bare Rh(100), at 7.0 per nm²", "note": "The added atoms lie on the surface, and break none of its back bonds. Its own record lists a doubt.", "r²SCAN+rVV10": -0.64, "RPBE": -0.36, "rev-vdW-DF2": -0.52}], "agreement": {"margin": 0.03, "RPBE against r²SCAN+rVV10": {"on_each_member's_sign": {"agree": 6, "disagree": 1, "too_close_to_tell": 1}, "on_each_pair's_order": {"agree": 24, "disagree": 0, "too_close_to_tell": 4}, "mean_difference": 0.24, "mean_absolute_difference_as_percent_of_the_mean_size": 60.8, "mean_absolute_difference_in_changes_between_members_as_percent_of_their_mean_size": 10.2}, "rev-vdW-DF2 against r²SCAN+rVV10": {"on_each_member's_sign": {"agree": 6, "disagree": 0, "too_close_to_tell": 2}, "on_each_pair's_order": {"agree": 24, "disagree": 0, "too_close_to_tell": 4}, "mean_difference": 0.104, "mean_absolute_difference_as_percent_of_the_mean_size": 26.3, "mean_absolute_difference_in_changes_between_members_as_percent_of_their_mean_size": 7.3}}}, {"quantity": "the change of the work function, in eV", "methods_and_checks": [{"for": ["bare Ag(100), at 6.0 per nm²", "bare Cu(100), at 7.9 per nm²"], "about": "r²SCAN+rVV10, on the lowest structures that a search on learned potentials and DFT's relaxations found. A mean or a change counts from the starting surface. RPBE and rev-vdW-DF2 are single points on the r²SCAN+rVV10 structures and lattice, and of those only rev-vdW-DF2 has dispersion. The cell keeps the untreated lattice, so a modified layer can be strained. Energies have no zero-point, thermal or spin–orbit terms, and none is a barrier. Against measurements, r²SCAN+rVV10 overbound atoms on metals by a mean 12% of their bonds (28% for halogens), where RPBE erred by 5%, and its shifts of levels were off by 38%. Both missed our marks. A rebuilt layer's shift of levels depends on the structure that its search ended in, which all the methods share. In 76 such layers a second search moved it by a mean 22% (0.24 eV) in r²SCAN+rVV10, and by up to 2 eV, with a change of sign. It moved 78 plain overlayers' shifts by a mean 4%, and seven of those by 0.05 to 0.5 eV."}, {"for": ["bare Al(100), at 6.3 per nm²", "bare Au(100), at 5.9 per nm²", "bare Ir(100), at 6.8 per nm²", "bare Pd(100), at 6.6 per nm²", "bare Rh(100), at 7.0 per nm²"], "about": "r²SCAN+rVV10, on the lowest structures that a search on learned potentials and DFT's relaxations found. A mean or a change counts from the starting surface. RPBE and rev-vdW-DF2 are single points on the r²SCAN+rVV10 structures and lattice, and of those only rev-vdW-DF2 has dispersion. The cell keeps the untreated lattice, so a modified layer can be strained. Energies have no zero-point, thermal or spin–orbit terms, and none is a barrier. Against measurements, r²SCAN+rVV10 overbound atoms on metals by a mean 12% of their bonds (28% for halogens), where RPBE erred by 5%, and its shifts of levels were off by 38%. Both missed our marks."}, {"for": ["bare Ni(100), at 8.3 per nm²"], "about": "r²SCAN+rVV10, on the lowest structures that a search on learned potentials and DFT's relaxations found. A mean or a change counts from the starting surface. The cell keeps the untreated lattice, so a modified layer can be strained. Energies have no zero-point, thermal or spin–orbit terms, and none is a barrier. Against measurements, r²SCAN+rVV10 overbound atoms on metals by a mean 12% of their bonds (28% for halogens), where RPBE erred by 5%, and its shifts of levels were off by 38%. Both missed our marks."}], "members": [{"member": "bare Ag(100), at 6.0 per nm²", "r²SCAN+rVV10": 0.16, "RPBE": 0.17, "rev-vdW-DF2": 0.13}, {"member": "bare Al(100), at 6.3 per nm²", "r²SCAN+rVV10": -0.11, "RPBE": -0.08, "rev-vdW-DF2": -0.07}, {"member": "bare Au(100), at 5.9 per nm²", "r²SCAN+rVV10": 0.06, "RPBE": 0.06, "rev-vdW-DF2": 0.01}, {"member": "bare Cu(100), at 7.9 per nm²", "r²SCAN+rVV10": 0.13, "RPBE": 0.14, "rev-vdW-DF2": 0.11}, {"member": "bare Ir(100), at 6.8 per nm²", "r²SCAN+rVV10": 0.01, "RPBE": 0.03, "rev-vdW-DF2": -0.02}, {"member": "bare Ni(100), at 8.3 per nm²", "note": "Its own record lists a doubt.", "r²SCAN+rVV10": 0.03, "RPBE": 0.08, "rev-vdW-DF2": 0.08}, {"member": "bare Pd(100), at 6.6 per nm²", "note": "Its own record lists a doubt.", "r²SCAN+rVV10": 0.15, "RPBE": 0.11, "rev-vdW-DF2": 0.1}, {"member": "bare Rh(100), at 7.0 per nm²", "note": "Its own record lists a doubt.", "r²SCAN+rVV10": 0.28, "RPBE": 0.29, "rev-vdW-DF2": 0.22}], "agreement": {"margin": 0.03, "RPBE against r²SCAN+rVV10": {"on_each_member's_sign": {"agree": 6, "disagree": 0, "too_close_to_tell": 2}, "on_each_pair's_order": {"agree": 21, "disagree": 0, "too_close_to_tell": 7}, "mean_difference": 0.0112, "mean_absolute_difference_as_percent_of_the_mean_size": 18.3, "mean_absolute_difference_in_changes_between_members_as_percent_of_their_mean_size": 20.7}, "rev-vdW-DF2 against r²SCAN+rVV10": {"on_each_member's_sign": {"agree": 5, "disagree": 0, "too_close_to_tell": 3}, "on_each_pair's_order": {"agree": 20, "disagree": 0, "too_close_to_tell": 8}, "mean_difference": -0.0188, "mean_absolute_difference_as_percent_of_the_mean_size": 35.5, "mean_absolute_difference_in_changes_between_members_as_percent_of_their_mean_size": 33.5}}}]}